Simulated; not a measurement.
{"formula": "C32H28Cl4CuN6O2", "space_group": "P-1", "property": "orbital make-up of the electronic states", "method": {"name": "r²SCAN+rVV10, with Löwdin's projections of the states", "program": "our DFT code", "known_error": "In our tests on 61 crystals, our DFT code and VASP agreed within 0.05 eV on a centre and 1 point on a share nine times in ten, but another choice of orbitals often changes a share by 10 to 60% of itself, and typically moves a centre by 0.1 eV, or by 0.3 for an early metal's d and 0.7 for a metal's p."}, "notes": ["Our DFT code projects the states on free atoms' orbitals, made orthogonal by Löwdin's method, and our own script averages over energy, so counts and shares are approximate.", "A shell's centre is the mean energy of the middle 80% of its filled states, over all its element's atoms, and its marks are the means around their 10% and 90% points. Its count includes its share of the bonds, so a formally empty shell has one too.", "Energies are from the valence-band top, and states are counted down to −12 eV. A shell may have gaps between its marks, so its centre is a mean and needn't be a level. Weight in a distant band can pull a mark far out, and the centre too.", "The shares of the highest filled and the lowest empty state are means over any states that are degenerate with them. Those within 0.3 eV can differ, since a flatter band nearby can outweigh that state.", "The rest of the states lies in shells that aren't named, such as most elements' outer s, or in no orbital, as between the atoms. Most metals' empty p shells aren't projected on, so their neighbours' counts and shares take in part of that weight.", "The remaining notes are on the crystal's structure and ground state.", "Without a U, the gap in r²SCAN+rVV10 of a compound with moments on an open d shell can be several times too narrow.", "r²SCAN+rVV10 can choose the wrong magnetic order, or give one to a crystal that really has none."], "caution": "Some of these results are doubtful; see the notes after them.", "structure": {"cell": {"a": 7.015, "b": 8.255, "c": 14.151, "alpha": 73.52, "beta": 80.69, "gamma": 80.25}, "sites": [["N", "2i", 0.0663, 0.2282, 0.112], ["N", "2i", 0.1143, 0.1772, 0.031], ["N", "2i", 0.1524, 0.3668, 0.0966], ["H", "2i", -0.0037, 0.4216, 0.2218], ["H", "2i", 0.0795, 0.9283, 0.4103], ["H", "2i", 0.1065, 0.8828, 0.2418], ["H", "2i", 0.1126, 0.5905, 0.1384], ["H", "2i", 0.1464, 0.5586, 0.3334], ["H", "2i", 0.2346, 0.0952, 0.4791], ["H", "2i", 0.2382, 0.7933, 0.7502], ["H", "2i", 0.328, 0.5182, 0.979], ["H", "2i", 0.3639, 0.3584, 0.8141], ["H", "2i", 0.4328, 0.1413, 0.8779], ["H", "2i", 0.4194, 0.5151, 0.4312], ["H", "2i", 0.4948, 0.1945, 0.7074], ["H", "2i", 0.521, 0.1494, 0.5411], ["H", "2i", 0.4907, 0.25, 0.1521], ["Cu", "1a", 0, 0, 0], ["C", "2i", 0.0289, 0.1253, 0.7088], ["C", "2i", 0.0459, 0.0999, 0.615], ["C", "2i", 0.1307, 0.4539, 0.1742], ["C", "2i", 0.1897, 0.1629, 0.7414], ["C", "2i", 0.2222, 0.111, 0.5534], ["C", "2i", 0.2311, 0.2809, 0.9635], ["C", "2i", 0.2545, 0.4062, 0.0054], ["C", "2i", 0.2814, 0.4824, 0.3144], ["C", "2i", 0.2998, 0.4108, 0.2345], ["C", "2i", 0.3119, 0.2451, 0.8669], ["C", "2i", 0.3684, 0.1688, 0.682], ["C", "2i", 0.3826, 0.1431, 0.5879], ["C", "2i", 0.3723, 0.7153, 0.7323], ["C", "2i", 0.3924, 0.6382, 0.6555], ["C", "2i", 0.4345, 0.4585, 0.3697], ["C", "2i", 0.4722, 0.31, 0.2126], ["O", "2i", 0.1562, 0.1945, 0.8326], ["Cl", "2i", 0.1966, 0.6603, 0.5889], ["Cl", "2i", 0.2929, 0.8302, 0.0091]], "relaxed_in": "r²SCAN+rVV10", "starting_structure": "a measured one from the Crystallography Open Database"}, "values": {"filled_shells": {"N 2p": {"electrons_per_atom": 3.0, "centre_eV": -5.5, "lower_mark_eV": -10.7, "upper_mark_eV": -2.0}, "H 1s": {"electrons_per_atom": 0.7, "centre_eV": -6.09, "lower_mark_eV": -9.9, "upper_mark_eV": -3.2}, "Cu 3d": {"electrons_per_atom": 9.3, "centre_eV": -2.25, "lower_mark_eV": -4.2, "upper_mark_eV": -0.9}, "C 2p": {"electrons_per_atom": 2.8, "centre_eV": -5.17, "lower_mark_eV": -9.7, "upper_mark_eV": -1.2}, "O 2p": {"electrons_per_atom": 4.3, "centre_eV": -5.07, "lower_mark_eV": -9.2, "upper_mark_eV": -1.2}, "Cl 3p": {"electrons_per_atom": 5.4, "centre_eV": -2.45, "lower_mark_eV": -5.6, "upper_mark_eV": -0.9}}, "shares_within_0.3_eV_of_the_valence_band_top_percent": {"C 2p": 34, "Cl 3p": 21, "Cu 3d": 18, "O 2p": 12, "N 2p": 8, "H 1s": 2, "the rest": 5}, "shares_within_0.3_eV_of_the_conduction_band_bottom_percent": {"Cu 3d": 53, "Cl 3p": 25, "N 2p": 11, "C 2p": 1, "the rest": 8}, "shares_of_the_highest_filled_state_percent": {"Cl 3p": 41, "Cu 3d": 28, "N 2p": 17, "C 2p": 4, "the rest": 8}, "shares_of_the_lowest_empty_state_percent": {"Cu 3d": 54, "Cl 3p": 25, "N 2p": 10, "C 2p": 2, "the rest": 9}, "other_spins_edge_below_the_valence_band_top_eV": 0.22, "other_spins_edge_above_the_conduction_band_bottom_eV": 1.95, "top_and_bottom_have_opposite_spins": true}, "ground_state": {"method": "r²SCAN+rVV10", "program": "our DFT code", "energy_above_hull_meV_per_atom": 300, "magnetic_order": "ferromagnetic", "kind_of_order_is_decided_in_this_method": false}, "notes_on_the_results": {"notes": ["What a shell has below the lowest energy that is counted, as in the 2s bands of N, O and F, is left out, so its count can be short. That limit may run through a band here, so the marks and centres of N 2p may depend on it.", "The remaining notes are on the crystal's structure and ground state.", "Its volume ends 6% smaller than in the measured structure from which it began. The calculation leaves out thermal and zero-point expansion.", "The magnetic order is undecided, since the lowest states are too close to rank with confidence. The spins lie 7.0 Å or more apart and hardly couple, so they would be paramagnetic at all but the lowest temperatures.", "The gap depends on the order: in r²SCAN+rVV10 and on the same k-points, another state, with opposed spins and no net moment, has a gap that is 0.08 eV wider."]}, "run_times": {"this_property": ["Our DFT code, r²SCAN+rVV10 single point with density of states (73 atoms, 48 k-points, 280-point k-mesh for the density of states, spin-polarised): 7.8 min on 16 vCPUs (AMD EPYC)."]}}